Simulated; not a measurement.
{"formula": "HoScO2Se", "space_group": "P2_1/m", "property": "orbital make-up of the electronic states", "method": {"name": "r²SCAN, with Löwdin's projections of the states", "program": "our DFT code", "known_error": "In our tests on 61 crystals, our DFT code and VASP agreed within 0.05 eV on a centre and 1 point on a share nine times in ten, but another choice of orbitals often changes a share by 10 to 60% of itself, and typically moves a centre by 0.1 eV, or by 0.3 for an early metal's d and 0.7 for a metal's p."}, "notes": ["Our DFT code projects the states on free atoms' orbitals, made orthogonal by Löwdin's method, and our own script averages over energy, so counts and shares are approximate.", "A shell's centre is the mean energy of the middle 80% of its filled states, over all its element's atoms, and its marks are the means around their 10% and 90% points. Its count includes its share of the bonds, so a formally empty shell has one too.", "What a shell has below the lowest energy that is counted, as in the 2s bands of N, O and F, is left out, so its count can be short.", "Energies are from the valence-band top, and states are counted down to −12 eV. A shell may have gaps between its marks, so its centre is a mean and needn't be a level. Weight in a distant band can pull a mark far out, and the centre too.", "The shares of the highest filled and the lowest empty state are means over any states that are degenerate with them. Those within 0.3 eV can differ, since a flatter band nearby can outweigh that state.", "The rest of the states lies in shells that aren't named, such as most elements' outer s, or in no orbital, as between the atoms. Most metals' empty p shells aren't projected on, so their neighbours' counts and shares take in part of that weight.", "The d shells of Ho and Sc are wide enough to take in part of the neighbours' states, so their weight in the filled states can be too high.", "These states are calculated without spin–orbit coupling, which would split Se 4p.", "The remaining notes are on the crystal's structure and ground state.", "Ho is calculated as trivalent, with its 4f electrons held in the core, so their moment and levels are left out. Its PAW file is pslibrary's, regenerated with an added f projector that was set by agreement with VASP.", "The gap in r²SCAN is usually too narrow, but the 4f levels that are left out, above all Pr's and Tb's, can really lie inside a wide gap, and make the real one narrower still."], "values": {"filled_shells": {"Ho 5d": {"electrons_per_atom": 1.4, "centre_eV": -3.63, "lower_mark_eV": -7.5, "upper_mark_eV": -1.3}, "Sc 3d": {"electrons_per_atom": 1.3, "centre_eV": -3.6, "lower_mark_eV": -5.2, "upper_mark_eV": -1.5}, "O 2p": {"electrons_per_atom": 4.9, "centre_eV": -3.67, "lower_mark_eV": -4.9, "upper_mark_eV": -2.1}, "Se 4p": {"electrons_per_atom": 4.9, "centre_eV": -1.58, "lower_mark_eV": -3.2, "upper_mark_eV": -0.6}}, "shares_within_0.3_eV_of_the_valence_band_top_percent": {"Se 4p": 85, "Ho 5d": 6, "O 2p": 5, "Sc 3d": 3, "the rest": 1}, "shares_within_0.3_eV_of_the_conduction_band_bottom_percent": {"Sc 3d": 40, "Ho 5d": 40, "O 2p": 5, "Se 4p": 1, "the rest": 13}, "shares_of_the_highest_filled_state_percent": {"Se 4p": 86, "Ho 5d": 6, "O 2p": 5, "Sc 3d": 2, "the rest": 1}, "shares_of_the_lowest_empty_state_percent": {"Ho 5d": 45, "Sc 3d": 35, "O 2p": 5, "the rest": 15}}, "structure": {"cell": {"a": 6.332, "b": 3.913, "c": 7.283, "beta": 110.17}, "sites": [["Ho", "2e", 0.1867, 0.25, 0.4325], ["Sc", "2e", 0.1584, 0.25, 0.9253], ["O", "2e", 0.9719, 0.25, 0.1062], ["O", "2e", 0.9852, 0.25, 0.6317], ["Se", "2e", 0.5348, 0.25, 0.2554]], "relaxed_in": "r²SCAN", "starting_structure": "a calculated one from the Alexandria database"}, "ground_state": {"method": "r²SCAN", "program": "our DFT code", "energy_above_hull_meV_per_atom": 0, "magnetic_order_without_4f_moments": "none"}, "run_times": {"this_property": ["Our DFT code, r²SCAN single point with density of states (10 atoms, 140 k-points, 1,120-point k-mesh for the density of states): 24 s on 16 vCPUs (Intel Xeon)."]}}